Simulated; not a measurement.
{"formula": "InSiTe3", "space_group": "P-31m", "property": "phonon spectrum", "method": {"name": "harmonic phonons by finite displacements in r²SCAN+rVV10", "program": "The DFT code for the forces and phonopy 4.13 for the interpolation, with our own scripts for the force constants and sums", "known_error": "In our tests of r²SCAN on insulators without moments, the highest optical frequency at Γ, without any longitudinal shift, was typically 1.3% from the measured one (91 crystals) and the entropy at 298 K 1.2% (62), with nine in ten within about 6 and 4%, but one soft polar mode was 30% too low."}, "notes": ["The force constants are from frozen waves at 4 distinct wavevectors, on a superlattice that is at least 14 Å across.", "The LO–TO splitting is from Born charges and ε∞ found by perturbation theory with r²SCAN.", "The sums over the modes are given whether or not the crystal survives to each temperature, and leave out anharmonicity and thermal expansion.", "An instability between the calculated wavevectors could be missed, as could a weak one to a uniform strain.", "The Debye temperature is that of a Debye spectrum with the same mean frequency, and can lie far from the usual one, which rests on the sound waves.", "The dispersion's lines are in the reciprocal axes of the conventional cell, and run from Γ up to the wave that doubles the primitive cell. A point with * is interpolated, which is least sure for the lowest branches, and can make a real mode imaginary. At ζ = 0 the longitudinal modes have their shift for that direction.", "The values leave out spin–orbit coupling.", "The remaining notes are on the crystal's structure and ground state.", "Without spin–orbit coupling, a narrow gap in r²SCAN+rVV10 of a compound of Sb, Te, Hg or Tl can be too wide as well as too narrow.", "With spin–orbit coupling a gap in r²SCAN+rVV10 is usually too narrow, so it needn't be nearer the real one than the gap without."], "structure": {"cell": {"a": 7.077, "c": 7.213}, "sites": [["In", "2c", "1/3", "2/3", 0], ["Si", "2e", 0, 0, 0.1602], ["Te", "6k", 0.3388, 0, 0.2626]], "relaxed_in": "r²SCAN+rVV10", "starting_structure": "a calculated one from the Materials Project"}, "values": {"has_imaginary_modes": false, "highest_frequency_cm-1": 489, "optical_frequencies_at_gamma_cm-1": [38, 60, 60, 74, 74, 78, 81, 81, 96, 96, 96, 108, 108, 112, 112, 114, 115, 123, 123, 148, 154, 245, 356, 356, 360, 360, 488], "frequencies_at_zone_boundary_cm-1": {"A": [19, 19, 34, 41, 52, 52, 77, 77, 81, 81, 85, 91, 91, 94, 104, 104, 111, 116, 116, 119, 127, 127, 145, 161, 248, 355, 355, 359, 359, 486], "M": [35, 35, 49, 53, 58, 62, 71, 72, 76, 82, 87, 92, 95, 97, 98, 102, 110, 113, 116, 127, 131, 134, 140, 147, 236, 361, 366, 366, 367, 488], "L": [36, 38, 50, 52, 60, 61, 65, 71, 79, 84, 85, 88, 97, 98, 102, 102, 110, 112, 113, 128, 129, 134, 136, 146, 238, 363, 365, 366, 366, 489]}, "dispersion_cm-1": {"(ζ, 0, 0)": {"ζ = 0": [0, 0, 0, 38, 60, 60, 74, 77, 78, 81, 81, 96, 96, 102, 108, 108, 112, 114, 115, 123, 123, 131, 148, 154, 245, 356, 360, 360, 364, 488], "ζ = 1/4*": [14, 30, 40, 46, 63, 63, 70, 75, 77, 83, 83, 89, 93, 97, 100, 108, 111, 111, 122, 122, 132, 132, 147, 147, 240, 360, 361, 363, 365, 488], "ζ = 1/2": [35, 35, 49, 53, 58, 62, 71, 72, 76, 82, 87, 92, 95, 97, 98, 102, 110, 113, 116, 127, 131, 134, 140, 147, 236, 361, 366, 366, 367, 488]}, "(ζ, ζ, 0)": {"ζ = 0": [0, 0, 0, 38, 60, 60, 74, 77, 78, 81, 81, 96, 96, 102, 108, 108, 112, 114, 115, 123, 123, 131, 148, 154, 245, 356, 360, 360, 364, 488], "ζ = 1/3*": [39, 39, 49, 53, 53, 58, 71, 71, 78, 86, 88, 88, 99, 99, 104, 106, 106, 111, 115, 115, 135, 135, 137, 148, 235, 364, 364, 366, 366, 488], "ζ = 1/2": [35, 35, 49, 53, 58, 62, 71, 72, 76, 82, 87, 92, 95, 97, 98, 102, 110, 113, 116, 127, 131, 134, 140, 147, 236, 361, 366, 366, 367, 488]}, "(0, 0, ζ)": {"ζ = 0": [0, 0, 0, 38, 60, 60, 74, 74, 79, 81, 81, 96, 96, 96, 108, 108, 112, 112, 114, 115, 123, 123, 148, 160, 246, 356, 356, 360, 360, 488], "ζ = 1/4*": [13, 13, 24, 39, 56, 56, 75, 75, 81, 81, 82, 93, 93, 95, 106, 106, 112, 114, 114, 117, 126, 126, 147, 160, 247, 356, 356, 360, 360, 487], "ζ = 1/2": [19, 19, 34, 41, 52, 52, 77, 77, 81, 81, 85, 91, 91, 94, 104, 104, 111, 116, 116, 119, 127, 127, 145, 161, 248, 355, 355, 359, 359, 486]}}, "density_of_states": {"bin_width_cm-1": 25, "percent_of_modes": [1, 9, 15, 21, 19, 13, 1, 0, 0, 3, 0, 0, 0, 0, 13, 0, 0, 0, 0, 3]}, "mean_frequency_cm-1": 145, "mean_frequency_by_element_cm-1": {"In": 93, "Si": 333, "Te": 99}, "debye_temperature_of_the_mean_frequency_K": 278, "widest_gap_cm-1": 119, "branch_groups": [{"branches": 24, "range_cm-1": [0, 161], "kinetic_energy_percent": {"Te": 72, "In": 25}}, {"branches": 1, "range_cm-1": [235, 248], "kinetic_energy_percent": {"Si": 69, "Te": 29}}, {"branches": 4, "range_cm-1": [355, 367], "kinetic_energy_percent": {"Si": 89, "Te": 11}}, {"branches": 1, "range_cm-1": [486, 489], "kinetic_energy_percent": {"Si": 99}}], "zero_point_energy_meV_per_atom": 26.9, "vibrational_free_energy_meV_per_atom": {"50 K": 26, "100 K": 19, "200 K": -8, "298 K": -46, "600 K": -204, "1000 K": -474}, "vibrational_entropy_J_per_K_mol_atoms": {"50 K": 7.7, "100 K": 18.2, "200 K": 32.2, "298 K": 41.4, "600 K": 58.2, "1000 K": 70.8}, "isochoric_heat_capacity_J_per_K_mol_atoms": {"50 K": 11.8, "100 K": 18.0, "200 K": 22.1, "298 K": 23.5, "600 K": 24.5, "1000 K": 24.8}, "isochoric_specific_heat_at_298_K_J_per_g_K": 0.223, "mean_on_site_force_constant_N_per_m": {"In": 70, "Si": 207, "Te": 97}, "rms_displacement_along_one_axis_at_298_K_Å": {"In": 0.137, "Si": 0.115, "Te": 0.121}, "rms_displacement_along_one_axis_at_0_K_Å": {"In": 0.046, "Si": 0.051, "Te": 0.042}, "rms_displacement_by_axis_at_298_K_Å": {"In": {"c": 0.169, "perpendicular to c": 0.118}, "Si": {"c": 0.14, "perpendicular to c": 0.1}, "Te": {"c": 0.14, "perpendicular to c": 0.111}}}, "ground_state": {"method": "r²SCAN+rVV10", "program": "dft", "energy_above_hull_meV_per_atom": 0, "magnetic_order": "none"}, "notes_on_the_results": {"notes": ["The optical frequencies at Γ are without the shift of the longitudinal modes, which takes none above the highest.", "The zone's boundary is listed only where a wave doubles the cell. The softest mode there has 69% of its kinetic energy on Te and 26% on In, and moves the atoms mostly perpendicular to c. In moves furthest."]}, "run_times": {"this_property": ["r²SCAN+rVV10 single point (10 atoms, 192 k-points): 24 s on 4 vCPUs (AMD EPYC).", "r²SCAN+rVV10 single point, 30 runs: from 37 s (10 atoms, 192 k-points) to 3.0 min (20 atoms, 96 k-points) on 16 vCPUs, summing to 45 min.", "r²SCAN DFPT permittivity and Born charges with their ground state, 2 runs (10 atoms): 97 s (81 k-points, 160-point k-mesh for the field's response in a reduced basis) and 6.1 min (7×7×7 k-mesh, 10×10×10 k-mesh for the field's response in a reduced basis) on 16 vCPUs (AMD EPYC).", "phonopy, phonon spectrum and thermal properties from given force constants (10 atoms): 2 s on 4 vCPUs (Intel Xeon).", "phonopy, phonon density of states from given force constants (10 atoms): 1 s on 4 vCPUs (Intel Xeon).", "phonopy, phonon dispersion from given force constants (10 atoms): 1 s on 4 vCPUs (Intel Xeon).", "Together these used 14 vCPU-hours."]}}